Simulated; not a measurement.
{"formula": "CuMgNiF6", "space_group": "P4_2nm", "property": "relaxed structure and formation energy", "method": {"name": "r²SCAN+U (U = 3 eV on Cu and 2.4 eV on Ni)", "program": "dft", "known_error": "On oxides, oxysalts and halides of mono- and divalent Cu in our tests, each left out of the fit of its elements' energies, it missed measured formation enthalpies by 0.02 eV per atom on average. Its competing phases and elements may have used one too. Put on one zero, their energies agreed within 0.13 meV per atom in nine of ten, but about one magnetic run in fifty ended in another state."}, "notes": ["A learned potential took the relaxation's first steps, and DFT finished it. No distortion of lower symmetry was looked for, except any that an order of spins or orbitals brings, so the crystal may be unstable against one.", "The hull is built from a list of measured and predicted phases of these elements, in the same method. Most of those were relaxed by a learned potential and then loosely by DFT, which in a few left the potential's cell as it was.", "The energies of the metals with a U, and of O₂, F₂ and Cl₂, each have a shift that is fitted to measured formation enthalpies.", "In our tests on fluorides of Cr and Co, the method favoured the metal's higher valence by about 0.2 eV per metal atom, which bears on the energy above the hull.", "A label such as F1 counts that element's sites, in the structure's order.", "The formation energy is relative to Cu's fitted energy, hcp Mg, Ni's fitted energy and F₂'s fitted energy.", "Our list of phases has no other structure of this formula, so none was compared.", "In our tests on five chlorides and bromides, the gap in r²SCAN with a U was up to 1.5 eV too narrow. We have tested no fluoride, whose gap may be several eV too narrow.", "r²SCAN+U can choose the wrong magnetic order, or give one to a crystal that really has none.", "Where Cu is beyond divalent, the gap and the moments can be false: r²SCAN with a U gave both to LaCuO₃, whose films are paramagnetic metals (Wang et al., arXiv:2504.07369, 2025)."], "caution": "Some of these results are doubtful; see the notes after them.", "structure": {"cell": {"a": 4.597, "c": 9.406}, "sites": [["Cu", "2a", 0, 0, 0], ["Mg", "2a", 0, 0, 0.3324], ["Ni", "2a", 0, 0, 0.6676], ["F", "4c", 0.2023, 0.2023, 0.4979], ["F", "4c", 0.198, 0.198, 0.1717], ["F", "4c", 0.2006, 0.2006, 0.8297]], "relaxed_in": "r²SCAN+U (U = 3 eV on Cu and 2.4 eV on Ni)", "before_relaxation": {"source": "a calculated one from the Alexandria database", "space_group": "P4_2nm", "cell": {"a": 4.695, "c": 9.404}, "sites": [["Cu", "2a", 0, 0, 0], ["Mg", "2a", 0, 0, 0.3328], ["Ni", "2a", 0, 0, 0.6669], ["F", "4c", 0.1955, 0.1955, 0.4983], ["F", "4c", 0.1969, 0.1969, 0.1703], ["F", "4c", 0.1988, 0.1988, 0.831]]}}, "values": {"formation_energy_eV_per_atom": -2.663, "energy_above_hull_meV_per_atom": 16, "band_gap_eV": 2.58, "gap_is_direct": false, "least_direct_gap_eV": 2.64, "density_g_per_cm3": 4.35, "volume_Å3_per_atom": 11.04, "magnetic_order": "antiferromagnetic", "kind_of_order_is_decided_in_this_method": false, "net_moment_μB_per_formula_unit": 0.0, "dimensions_of_bonding": 3, "is_polar": true, "nearest_neighbours_Å": {"Cu–F": 1.94, "Mg–F": 1.95, "Ni–F": 1.96}, "neighbours": {"Cu": "6 F (2 at 1.94 and 4 at 2.07 Å) [CuF₆ octahedron, angles 77 to 102°]", "Mg": "6 F (2 at 1.95, 2 at 1.99 and 2 at 2.04 Å) [MgF₆ octahedron, angles 80 to 99°]", "Ni": "6 F (2 at 1.96, 2 at 2.01 and 2 at 2.07 Å) [NiF₆ octahedron, angles 79 to 100°]", "F1": "1 Cu at 1.94 Å, 1 Mg at 2.04 Å and 1 Ni at 2.07 Å", "F2": "1 Ni at 1.96 Å, 1 Mg at 1.99 Å and 1 Cu at 2.07 Å", "F3": "1 Mg at 1.95 Å, 1 Ni at 2.01 Å and 1 Cu at 2.07 Å"}, "shortest_distances_of_other_pairs_Å": {"Cu–Mg": 3.13, "Cu–Ni": 3.13, "Mg–Ni": 3.15}, "lowest_mixture_of_other_formulas": [{"formula": "MgF2", "space_group": "P4_2/mnm", "share_of_atoms": 0.333, "formation_energy_eV_per_atom": -3.849, "structure_is_from": "the Materials Project"}, {"formula": "CuF2", "space_group": "P2_1/c", "share_of_atoms": 0.333, "formation_energy_eV_per_atom": -1.878, "structure_is_from": "the Materials Project"}, {"formula": "NiF2", "space_group": "Pnnm", "share_of_atoms": 0.333, "formation_energy_eV_per_atom": -2.308, "structure_is_from": "the Materials Project"}], "energy_above_that_mixture_meV_per_atom": 16}, "notes_on_the_results": {"notes": ["The magnetic order is undecided, since the lowest states are too close to rank with confidence.", "Occupations of the d shells' natural orbitals, out of 1 for each spin, with U = 3 eV on Cu and 2.4 eV on Ni: Cu, majority 1.00 × 2, 0.99 × 3 and minority 1.00 × 4, 0.17; Ni, majority 1.00 × 5 and minority 1.00 × 3, 0.11, 0.09.", "The electrons with a U may settle in several states, and this is the lowest that a search found in this cell.", "The band gap is indirect, from X to M. The least direct gap lies at a point near k = (0.29, 0.29, 0). Here k is in the reciprocal axes of the conventional cell."]}, "run_times": {"relaxation_and_ground_state": ["The learned potential PET-OMat, first guess at the structure, which DFT may not use (18 atoms): 10 s on 4 vCPUs (Intel Xeon).", "r²SCAN+U single point, 18 runs: from 16 s (18 atoms, 75 k-points, light settings) to 56 s (18 atoms, 192 k-points, spin-polarised) on 4 vCPUs (AMD EPYC), summing to 8.8 min.", "r²SCAN+U single point, 6 runs (spin-polarised): from 16 s to 26 s (both of those: 36 atoms, 32 k-points, light settings) on 16 vCPUs, summing to 2.1 min.", "r²SCAN+U search for the lowest filling of the orbitals, 2 runs (18 atoms, 16 k-points, spin-polarised, light settings): 14 to 35 s each on 4 vCPUs (AMD EPYC).", "r²SCAN+U relaxation (18 atoms, 75 k-points, spin-polarised, 5 steps): 15 s on 16 vCPUs (AMD EPYC).", "r²SCAN+U single point with band energies, 2 runs (18 atoms, 192 k-points, spin-polarised): 24 s (bands at 43 k-points) and 39 s (bands at 86 k-points) on 16 vCPUs (AMD EPYC).", "Together these used 94 vCPU-minutes."]}}